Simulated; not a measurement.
{"film": "amorphous SiO₂ with one OH group to six Si", "guest": "Os", "charge": "0", "method": "Plane-wave PAW DFT in our DFT code, at Γ, in fixed periodic cells with one added atom of the guest. Many starts were proposed by a learned potential, and r²SCAN found every structure here, with a cutoff of 330 eV, coarse grids and a held total spin. Energies are single points at those structures, with a free spin and the program's search for lower electronic states, in r²SCAN, r²SCAN+rVV10 and PBEsol at 570 eV, and in HSE06 and DD-PBE0 at 510 eV. (The cutoffs are smooth, and the program's warnings quote their upper ends, 10% higher.) Another method may prefer another site, spin or path than r²SCAN's. DD-PBE0 is PBE0 with 1/ε∞ of exact exchange, here 0.47. A full shell with a wide gap was tested for a magnetic state only in r²SCAN. There is no spin–orbit coupling, and no thermal or zero-point term. A cell's highest filled and lowest empty Kohn–Sham levels are given where they lie at the guest, shifted for its images, which can put them outside the gap.", "cells": "The film is modelled by 5 periodic cells, with no surface, which were chosen from 12 for a low energy and a wide gap. Each was built from chosen groups, with no dangling bond, by Wooten, Winer and Weaire's bond switching on our own rough springs, at a chosen 2.15 g/cm³, so its chemistry is assumed, and a deposited film has more defects. The learned potential PET-MAD-S 1.6 then relaxed each, with or without a brief anneal, and kept whichever of 60 or more local disturbances lowered it, and r²SCAN+rVV10 relaxed it to zero stress. This record uses 3 of them.", "check_against_measurements": "This film and charge haven't been checked. In the method's main check, which it missed, singly charged ions' barriers in SiO₂ and As₂Se₃ were about a quarter too low. Six looser comparisons were from 56% too low to 31% too high, and four disputed or doubtful measurements were missed by factors of 2 to 9.", "known_errors": "Cells' barriers scatter by a median 21% of their mean. A missed chain leaves a barrier too high, and a missed site too low. Searched twice as hard from another seed, 11 barriers under 2.8 eV moved by a mean of 7% (37% at worst). Higher ones are usually too high: 11 moved by a mean of 12% (39% at worst), mostly downwards. The RPA, at r²SCAN's structures, differed from 113 full shells' barriers by a mean of 4%, and VASP's r²SCAN from 14 barriers by 1%. In cells four times as large, 9 barriers at charge +1 moved by a mean of 1.4%, and 3 other saddles weren't found again. Real films have rarer and deeper traps, and other defects, than a few small cells do.", "film_alone": {"atoms_in_a_cell": {"Si": 36, "O": 75, "H": 6}, "density_g_per_cm3": 2.2, "r²SCAN_permittivity_at_Γ_as_a_median_of_three_cells": {"static": 3.94, "optical": 2.13}, "gap_at_Γ_eV": {"r²SCAN": 6.36, "r²SCAN+rVV10": 6.23, "PBEsol": 5.64, "HSE06": 7.5, "DD-PBE0": 10.59}}, "definitions": "A cell's barrier is the highest top on the lowest chain of hops found that takes the guest from its lowest site to a site at least 10 Å away, and counts from the lowest site. The search, in r²SCAN, pulled the guest from the low sites in many directions, ran elastic bands between some of them, converged the saddles that mattered, and relaxed to both sides of each. The other methods were run only at the first site and r²SCAN's one or two highest tops, so they can miss their own highest. It's that atom's own barrier, with no field and no other defect. The charge is the whole cell's, and the barrier has no correction for its images. The film's strain energy is that of its atoms as they stand, with the guest taken away, over the untouched film. Its lasting change compares the last site with the first, each emptied and relaxed. Two of the film's atoms count as bonded up to 0.33 Å over their covalent radii's sum, unless both are Si, Ge, B or P and they share two or more N, O or C neighbours. A bond is listed as broken or made only if their distance also changes by over 0.5 Å, and a metal's contacts with metals, Si or Ge aren't listed.", "this_charge's_mean_energy_over_the_stablest_at_mid-gap_eV": {"r²SCAN": 0.0, "HSE06": 0.0}, "mean_barrier_eV": {"r²SCAN": 4.06, "r²SCAN+rVV10": 4.05, "PBEsol": 3.95, "HSE06": 3.96, "DD-PBE0": 4.02}, "methods_spread_percent_of_r²SCAN's": 3, "methods_agree_on_the_cells'_order": true, "rates": {"about": "log₁₀ of the rate a second of such a move, from each method's mean barrier, with an assumed prefactor of 10¹³ a second, no field, and the film and the charge unchanged. An error of 0.2 eV is 1.5 powers of ten at 400 °C.", "100 °C": {"r²SCAN": -41.8, "r²SCAN+rVV10": -41.7, "PBEsol": -40.3, "HSE06": -40.5, "DD-PBE0": -41.3, "r²SCAN's_slowest_and_fastest_cells": [-54.7, -30.9]}, "400 °C": {"r²SCAN": -17.4, "r²SCAN+rVV10": -17.3, "PBEsol": -16.6, "HSE06": -16.6, "DD-PBE0": -17.1, "r²SCAN's_slowest_and_fastest_cells": [-24.5, -11.4]}}, "by_cell": {"cell 1": {"search": "14 paths that a learned potential proposed, 464 pulls (131 of them drawing together atoms of the film that had lost a bond) and 10 bands met 425 sites and 47 converged saddles, in 27,831 force calls, of which the last 7,842 gained little or nothing.", "barrier_eV": {"PBEsol": 4.46, "HSE06": 4.92, "DD-PBE0": 5.3}, "r²SCAN": {"lowest_site": {"film's_bonds_changed": {"broken": {"O–H": 2}}, "neighbours_Å": "H 1.57, H 1.58, O 1.99, O 2.02, O 2.19, O 2.21, O 2.44", "guest's_Bader_charge_e": 1.3, "cell's_moment_μB": 0, "highest_filled_level": {"over_the_film's_valence_edge_eV": 3.69, "share_on_the_guest": 0.64}, "lowest_empty_level": {"over_the_film's_valence_edge_eV": 5.72, "share_on_the_guest": 0.49}, "film's_strain_energy_eV": 10.37, "atoms_within_3.6_Å_of_the_guest_xyz": "H 0.16 -0.13 -1.56; H -0.23 1.25 -0.94; O -0.46 -1.92 -0.26; O -1.95 0.19 0.47; O 2.18 0.11 -0.22; O 0.53 1.63 1.40; O -0.17 -0.62 2.35; H 2.44 0.74 -0.90; Si 0.48 0.79 2.83; Si -1.83 -2.54 0.31; Si -3.22 -0.33 -0.32; Si 0.15 3.17 0.95; Si 3.30 -1.03 0.20; Si -1.60 -1.20 2.93"}, "highest_top": {"distance_from_the_lowest_site_Å": 5.2, "film's_bonds_changed_since_then": {"broken": {"Si–O": 1}, "made": {"O–H": 1}}, "neighbours_Å": "H 1.59, O 2.04, O 2.07, O 2.12, Si 2.31, O 2.34", "guest's_Bader_charge_e": 0.45, "cell's_moment_μB": 0, "highest_filled_level": {"over_the_film's_valence_edge_eV": 2.84, "share_on_the_guest": 0.65}, "lowest_empty_level": {"over_the_film's_valence_edge_eV": 4.56, "share_on_the_guest": 0.56}, "film's_strain_energy_eV": 11.11, "atoms_within_3.6_Å_of_the_guest_xyz": "H 0.56 1.01 -1.10; O 1.68 -0.79 0.84; O -0.26 -2.04 -0.14; O -1.04 1.47 1.13; Si 0.86 -0.91 -1.94; O -0.45 -0.93 2.10; Si 0.61 -1.96 1.21; Si -1.41 0.35 2.36; O -0.50 -1.28 -2.79; O -2.13 0.77 -2.30; O 1.80 -2.21 -1.74; Si -2.04 -0.83 -2.54; O 1.84 0.05 -2.83; Si -1.80 2.81 0.51; O -1.42 2.93 -1.04; O -2.89 -1.53 -1.34"}, "hops": [{"top_eV": 3.3, "top_is": "the highest point of a pull or a band, as no saddle converged", "neighbours_at_the_top_Å": "H 1.56, H 1.58, O 1.83, O 2.12, O 2.50", "next_site_eV": 1.28, "neighbours_there_Å": "H 1.58, O 1.98, O 2.15, O 2.20, O 2.29, Si 2.42", "guest_moves_Å": 2.7, "film's_largest_move_Å": 1.8, "lesser_sites_passed": 5}, {"top_eV": 3.36, "neighbours_at_the_top_Å": "H 1.54, O 2.05, O 2.10, Si 2.37, O 2.43, O 2.53", "next_site_eV": 2.1, "neighbours_there_Å": "H 1.57, O 1.99, O 2.19, O 2.27, O 2.31, Si 2.34", "guest_moves_Å": 1.6, "film's_largest_move_Å": 3.9, "lesser_sites_passed": 1}, {"top_eV": 3.33, "top_is": "the highest point of a pull or a band, as no saddle converged", "neighbours_at_the_top_Å": "H 1.59, O 2.00, O 2.15, O 2.25, O 2.65", "next_site_eV": 2.2, "neighbours_there_Å": "H 1.59, O 2.13, O 2.21, O 2.22, O 2.23, O 2.41, Si 2.49", "guest_moves_Å": 0.3, "film's_largest_move_Å": 1.5}, {"neighbours_at_the_top_Å": "H 1.59, O 2.04, O 2.07, O 2.12, Si 2.31, O 2.34", "next_site_eV": 2.1, "neighbours_there_Å": "H 1.57, O 1.92, O 2.04, O 2.22, O 2.54", "guest_moves_Å": 4.1, "film's_largest_move_Å": 3.0, "lesser_sites_passed": 3}, {"top_eV": 4.41, "top_is": "the highest point of a pull or a band, as no saddle converged", "neighbours_at_the_top_Å": "H 1.57, O 1.95, O 2.07, O 2.17, O 2.39", "next_site_eV": 2.76, "neighbours_there_Å": "H 1.58, O 1.83, O 2.26, O 2.31, O 2.35", "guest_moves_Å": 1.0, "film's_largest_move_Å": 2.8, "lesser_sites_passed": 1}, {"top_eV": 4.11, "neighbours_at_the_top_Å": "H 1.56, O 2.12, O 2.17, O 2.36", "next_site_eV": 3.22, "neighbours_there_Å": "H 1.56, O 2.10, O 2.13, O 2.18", "guest_moves_Å": 2.7, "film's_largest_move_Å": 2.1, "lesser_sites_passed": 4}], "film's_bonds_changed_at_the_end": {"broken": {"Si–O": 1}, "made": {"Si–O": 2, "O–H": 1}}, "lasting_change_in_the_film_eV": -4.96}}, "cell 2": {"search": "7 paths that a learned potential proposed, 651 pulls (176 of them drawing together atoms of the film that had lost a bond) and 20 bands met 463 sites and 54 converged saddles, in 32,278 force calls, of which the last 649 gained little or nothing.", "barrier_eV": {"r²SCAN": 3.91, "r²SCAN+rVV10": 3.87, "PBEsol": 3.86, "HSE06": 3.79, "DD-PBE0": 3.77}, "r²SCAN": {"lowest_site": {"film's_bonds_changed": {"broken": {"O–H": 2}}, "neighbours_Å": "H 1.55, H 1.57, O 1.94, O 1.95, O 2.46", "guest's_Bader_charge_e": 1.32, "cell's_moment_μB": 2.0, "guest's_Hirshfeld_moment_μB": 1.54, "highest_filled_level": {"over_the_film's_valence_edge_eV": 2.49, "share_on_the_guest": 0.68}, "lowest_empty_level": {"over_the_film's_valence_edge_eV": 4.55, "share_on_the_guest": 0.62}, "film's_strain_energy_eV": 11.3, "atoms_within_3.6_Å_of_the_guest_xyz": "H -1.19 0.49 -0.86; H -0.16 -1.30 -0.86; O -1.29 -0.50 1.36; O 1.17 0.75 -1.38; O 0.69 1.78 1.55; O 1.80 -0.55 1.94; Si 1.36 0.85 2.72; Si 0.92 1.43 -2.82; Si -1.94 -1.86 1.94; O -0.16 3.31 -0.36; O -2.44 -1.95 -1.50; Si 0.82 3.29 0.90; O -1.62 -3.02 0.84"}, "highest_top": {"distance_from_the_lowest_site_Å": 7.7, "film's_bonds_changed_since_then": {"broken": {"O–H": 1}, "made": {"O–H": 2}}, "neighbours_Å": "H 1.57, O 2.10, O 2.35, O 2.66", "guest's_Bader_charge_e": 0.77, "cell's_moment_μB": 2.0, "guest's_Hirshfeld_moment_μB": 1.75, "highest_filled_level": {"over_the_film's_valence_edge_eV": 2.71, "share_on_the_guest": 0.8}, "lowest_empty_level": {"over_the_film's_valence_edge_eV": 4.2, "share_on_the_guest": 0.73}, "film's_strain_energy_eV": 6.98, "atoms_within_3.6_Å_of_the_guest_xyz": "H 0.81 -1.24 -0.54; O 0.12 -1.01 1.83; O -0.95 1.96 -0.89; O -0.50 0.13 -2.61; O 2.61 0.69 -0.10; Si -1.76 0.87 -1.87; O -2.68 -0.08 -0.97; O -0.97 1.22 2.72; Si 1.33 -2.21 1.89; Si -0.62 -0.29 3.17; Si 3.08 0.22 1.38; O 2.13 0.30 -2.64; O 2.65 -1.30 1.72; Si 0.00 3.17 -1.54; Si 0.80 0.89 -3.32; O 1.21 -3.28 0.69"}, "hops": [{"top_eV": 2.3, "neighbours_at_the_top_Å": "H 1.56, O 1.92, H 2.06, O 2.50", "next_site_eV": 0.81, "neighbours_there_Å": "H 1.60, O 1.92, O 2.21, O 2.32", "guest_moves_Å": 4.0, "film's_largest_move_Å": 4.7, "lesser_sites_passed": 2}, {"top_eV": 3.57, "neighbours_at_the_top_Å": "H 1.61, O 2.01, O 2.02", "next_site_eV": 2.47, "neighbours_there_Å": "O 1.97, O 2.13, Si 2.32, O 2.70", "guest_moves_Å": 1.8, "film's_largest_move_Å": 2.7, "lesser_sites_passed": 1}, {"top_eV": 3.5, "neighbours_at_the_top_Å": "H 1.77, O 2.07", "next_site_eV": 1.46, "neighbours_there_Å": "H 1.58, O 1.87, O 2.07", "guest_moves_Å": 0.5, "film's_largest_move_Å": 2.9}, {"top_eV": 2.21, "neighbours_at_the_top_Å": "H 1.58, O 1.91, O 2.34", "next_site_eV": 1.15, "neighbours_there_Å": "H 1.58, O 1.92, O 2.14, O 2.36", "guest_moves_Å": 2.1, "film's_largest_move_Å": 1.3, "lesser_sites_passed": 7}, {"top_eV": 3.91, "neighbours_at_the_top_Å": "H 1.57, O 2.10, O 2.35, O 2.66", "next_site_eV": 3.06, "neighbours_there_Å": "H 1.58, O 2.08, O 2.15, O 2.45", "guest_moves_Å": 3.9, "film's_largest_move_Å": 1.1, "lesser_sites_passed": 2}, {"top_eV": 3.71, "neighbours_at_the_top_Å": "H 1.57, O 2.06, O 2.19, O 2.51", "next_site_eV": 3.23, "neighbours_there_Å": "H 1.56, O 2.17, O 2.20, O 2.55, O 2.60", "guest_moves_Å": 2.8, "film's_largest_move_Å": 4.0, "lesser_sites_passed": 2}], "film's_bonds_changed_at_the_end": {"broken": {"O–H": 1}, "made": {"O–H": 2}}, "lasting_change_in_the_film_eV": 2.78}}, "cell 3": {"search": "8 paths that a learned potential proposed, 667 pulls (213 of them drawing together atoms of the film that had lost a bond) and 16 bands met 473 sites and 65 converged saddles, in 32,553 force calls, of which the last 4,541 gained little or nothing.", "barrier_eV": {"r²SCAN": 3.25, "r²SCAN+rVV10": 3.27, "PBEsol": 3.53, "HSE06": 3.16, "DD-PBE0": 2.98}, "r²SCAN": {"lowest_site": {"film's_bonds_changed": {"broken": {"Si–O": 1, "O–H": 1}}, "neighbours_Å": "H 1.57, O 1.92, O 1.93, Si 2.31, O 2.43", "guest's_Bader_charge_e": 0.63, "cell's_moment_μB": 2.0, "guest's_Hirshfeld_moment_μB": 1.52, "highest_filled_level": {"over_the_film's_valence_edge_eV": 2.33, "share_on_the_guest": 0.55}, "lowest_empty_level": {"over_the_film's_valence_edge_eV": 4.17, "share_on_the_guest": 0.64}, "film's_strain_energy_eV": 10.02, "atoms_within_3.6_Å_of_the_guest_xyz": "H 0.22 -1.34 0.79; O 1.56 -0.32 -1.07; O -1.70 0.15 0.90; Si 0.64 0.95 2.01; O 0.18 1.87 -1.53; H -0.60 2.41 -1.71; Si -2.76 1.32 0.54; Si 2.91 -1.10 -0.71; O 2.07 1.69 1.76; O -2.44 -1.22 -1.76; O 0.71 -0.19 3.16; O -2.77 1.38 -1.09; O -1.12 -3.09 -0.32; O -0.28 2.11 2.69; O 3.14 -1.07 0.89; Si 1.65 2.49 -1.99"}, "highest_top": {"distance_from_the_lowest_site_Å": 8.6, "film's_bonds_changed_since_then": {"broken": {"Si–O": 1}, "made": {"Si–O": 2}}, "neighbours_Å": "H 1.57, O 2.19, O 2.46, O 2.65", "guest's_Bader_charge_e": 0.82, "cell's_moment_μB": 2.0, "guest's_Hirshfeld_moment_μB": 1.82, "highest_filled_level": {"over_the_film's_valence_edge_eV": 2.83, "share_on_the_guest": 0.8}, "lowest_empty_level": {"over_the_film's_valence_edge_eV": 4.39, "share_on_the_guest": 0.81}, "film's_strain_energy_eV": 6.64, "atoms_within_3.6_Å_of_the_guest_xyz": "H -0.68 -1.21 -0.73; O 0.49 1.10 -1.82; O 1.66 -1.10 1.43; O -1.30 -1.20 1.97; O -2.10 0.80 -1.76; O -2.43 1.03 1.37; Si -0.89 0.98 -2.79; Si 1.60 -2.68 0.88; O 1.45 -2.91 -0.69; Si -2.55 -0.21 2.41; Si 1.85 2.05 -2.20; O 2.84 1.91 -0.92; H -2.78 1.48 -1.63; O -1.64 3.15 0.05"}, "hops": [{"top_eV": 2.46, "neighbours_at_the_top_Å": "H 1.60, O 1.98, O 2.12, O 2.23, Si 2.40", "next_site_eV": 0.24, "neighbours_there_Å": "H 1.58, O 1.92, O 1.94, Si 2.32, O 2.45, O 2.69", "guest_moves_Å": 3.5, "film's_largest_move_Å": 5.5, "lesser_sites_passed": 13}, {"top_eV": 2.42, "top_is": "the highest point of a pull or a band, as no saddle converged", "neighbours_at_the_top_Å": "H 1.56, O 1.98, O 2.27, O 2.62", "next_site_eV": 0.31, "neighbours_there_Å": "H 1.57, O 1.88, O 1.90, Si 2.32", "guest_moves_Å": 3.0, "film's_largest_move_Å": 2.7, "lesser_sites_passed": 4}, {"top_eV": 2.46, "top_is": "the highest point of a pull or a band, as no saddle converged", "neighbours_at_the_top_Å": "H 1.57, O 1.89, O 2.05, O 2.60, Si 2.62", "next_site_eV": 0.79, "neighbours_there_Å": "H 1.62, O 1.85, O 2.05, O 2.15, Si 2.32", "guest_moves_Å": 2.0, "film's_largest_move_Å": 2.2, "lesser_sites_passed": 1}, {"top_eV": 3.02, "top_is": "the highest point of a pull or a band, as no saddle converged", "neighbours_at_the_top_Å": "H 1.60, O 2.03, O 2.15, O 2.31", "next_site_eV": 1.62, "neighbours_there_Å": "H 1.58, O 2.01, O 2.08, O 2.50, O 2.51", "guest_moves_Å": 3.9, "film's_largest_move_Å": 5.4, "lesser_sites_passed": 3}, {"top_eV": 3.23, "top_is": "the highest point of a pull or a band, as no saddle converged", "neighbours_at_the_top_Å": "H 1.62, O 1.98, O 2.20", "next_site_eV": 1.25, "neighbours_there_Å": "H 1.63, O 2.08, O 2.12, O 2.15", "guest_moves_Å": 0.9, "film's_largest_move_Å": 1.7}, {"top_eV": 3.25, "neighbours_at_the_top_Å": "H 1.57, O 2.19, O 2.46, O 2.65", "next_site_eV": 2.34, "neighbours_there_Å": "H 1.60, O 2.10, O 2.13, O 2.38, O 2.69", "guest_moves_Å": 6.7, "film's_largest_move_Å": 5.1, "lesser_sites_passed": 5}], "film's_bonds_changed_at_the_end": {"broken": {"Si–O": 1, "O–H": 1}, "made": {"Si–O": 2, "O–H": 1}}, "lasting_change_in_the_film_eV": -0.02}}}, "doubts": ["Some of these results are doubtful; see the notes after them."], "notes_on_the_results": {"doubts": ["In cell 2 the guest leaves the film damaged, so a lower way probably exists, which may be a collective one.", "The search in cell 2 was still finding lower chains or sites near its end.", "In cell 3 the guest leaves the film damaged, so a lower way probably exists, which may be a collective one."]}, "run_times": ["further relaxations at one charge, in r²SCAN at the searches' cutoff, in our DFT code, 3 runs (118 atoms): 123 to 199 s each on one H100.", "a stretch of the search for hops, in r²SCAN at the searches' cutoff, in our DFT code, 8 runs (118 atoms): 399 to 4,242 s each on one H100.", "searches for saddles and their ends with a learned potential, and not DFT, 6 runs (118 atoms): 715 to 838 s each on one shared H100.", "saddles from proposed paths, in r²SCAN at the searches' cutoff, in our DFT code, 3 runs (118 atoms): 499 to 655 s each on one H100.", "single points in r²SCAN, with the search for lower states, in our DFT code, 12 runs (117 to 118 atoms): 104 to 1,648 s each on 8 vCPUs (AMD EPYC 9755).", "single points in r²SCAN, then r²SCAN+rVV10, then PBEsol, with the search for lower states, in our DFT code, 7 runs (118 atoms): 236 to 549 s each on 8 vCPUs (AMD EPYC 9755).", "single points in HSE06, then DD-PBE0, with the search for lower states, in our DFT code, 7 runs (118 atoms): 36 to 75 s each on one H100.", "relaxations of the film with the guest taken out, in r²SCAN at the searches' cutoff, in our DFT code, 3 runs (117 atoms): 494 to 665 s each on 4 vCPUs (AMD EPYC 9755).", "bands that could complete a lower chain, in r²SCAN at the searches' cutoff, in our DFT code, 2 runs (118 atoms): 166 to 206 s each on one H100."]}